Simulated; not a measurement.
{"material": "V(110) on V-ended V₂AlC(0001) (211 MAX structure)", "family": "metal films on conducting carbides and nitrides", "design": {"metal": "V(110)", "substrate": "V2AlC(0001):V"}, "interface": "V(110) on V-ended V₂AlC(0001) (211 MAX structure)", "metal_structure": "bcc", "model": "A clean film on a clean face, at 0 K. It is strained to a common cell with at least six of its atoms to a layer, and never to a smaller one or a multiple of that, even where the two lattices match, so it usually meets the face at many different sites. The work of adhesion is the work to part them, or twice the metal's surface energy if that is less. The contact angle follows from it by the Young–Dupré equation.", "method": "r²SCAN+rVV10 with PAW at 450 eV, in the DFT code. The learned potential PET-MAD searched for the face's reconstruction and the film's placing, and DFT relaxed the lowest that it found, with the ceramic's lower half held and the film's outer layers rigid. There is no dipole correction. Each material's crystal and surface energy, and an insulator's band edges, were calculated once beforehand, and aren't among this design's timed runs.", "check_against_measurements": {"summary": "The work of adhesion was compared with published wetting, mostly read at second hand (Samsonov 1980, Xiao 1996, Nicholas 1998, Frage 2002, and others). Nearly all is of liquid drops, whose works were divided by 0.78, the median ratio of the liquids' measured tensions to the calculated surface energies. Only six pairs on these crystals were scored, too few for a verdict. Changes between Ag, Cu, Co and Ni on TiN were 0.89 J/m² off, against 1.68 for predicting none. The one change of substrate was 2.7 J/m² off, against a single doubtful angle for Co on ZrN, so the least change is supported only for a change of metal. On TiN and TiC, Ag, Cu, Co and Sn came out 0.5 to 1.2 J/m² too high. Pairs that reacted in the laboratory or were disputed were left out, though some are allowed here, such as Co on TiC. The angle was not scored, and the height is unchecked. Those six are all on the rock salt structure. Two that were found later, Cu on Mo₂C and Ag on Ti₂SnC, were missed by 0.1 and 0.2 J/m². The second was calculated to wet fully, so its value is just twice silver's surface energy. The other structures are unchecked, as are films of Sb, Bi and compounds.", "properties": {"work of adhesion": {"bar": "missed, with an error in a change of 1.30 J/m² where at most 0.45 was allowed, on 4 independent changes where 8 were needed", "least_change_taken_as_resolved": "1.5 J/m²"}}}, "warnings": ["This face's ending names its highest atoms, or an ionic crystal's highest cation, which needn't make up its whole outer plane."], "work_of_adhesion_J_per_m2": 5.72, "work_to_part_J_per_m2": 5.72, "work_to_part_before_sides_relax_J_per_m2": 6.0, "work_to_part_by_PET_MAD_J_per_m2": 5.53, "contact_angle_degrees": 17, "metal_surface_energy_J_per_m2": 2.92, "ceramic_surface_energy_mean_of_both_faces_J_per_m2": 2.72, "first_layer_above_highest_ceramic_atom_angstrom": 2.18, "first_layer_to_nearest_ceramic_atom": {"V–Al": {"least_angstrom": 6.74, "mean_angstrom": 6.76}, "V–V": {"least_angstrom": 2.58, "mean_angstrom": 2.59}, "V–C": {"least_angstrom": 3.38, "mean_angstrom": 3.47}}, "in_the_top_angstrom_of_a_cell_of_the_bare_face": "1 V", "area_angstrom2": 57.5, "film_principal_strains": [0.0299, -0.0099], "angle_as_laid_between_film_shortest_in_plane_bond_and_face_shortest_repeat_degrees": 0.0, "k_mesh": [5, 2, 1], "crystals": ["V₂AlC is indexed in P63/mmc, with a = 2.880 Å, c = 13.098 Å, as DFT relaxed it. It started from the Materials Project's entry mp-1025497, which PET-MAD relaxed first."], "structure_relaxed_by_PET_MAD": {"cell_angstrom": [[-0.0, 4.988, 0.0], [-11.52, 0.0, 0.0], [0.0, 0.0, 30.584]], "elements": ["Al", "Al", "Al", "Al", "Al", "Al", "Al", "Al", "V", "V", "V", "V", "V", "V", "V", "V", "C", "C", "C", "C", "C", "C", "C", "C", "V", "V", "V", "V", "V", "V", "V", "V", "Al", "Al", "Al", "Al", "Al", "Al", "Al", "Al", "V", "V", "V", "V", "V", "V", "V", "V", "C", "C", "C", "C", "C", "C", "C", "C", "V", "V", "V", "V", "V", "V", "V", "V", "V", "V", "V", "V", "V", "V", "V", "V", "V", "V", "V", "V", "V", "V", "V", "V", "V", "V", "V", "V", "V", "V", "V", "V", "V", "V", "V", "V", "V", "V", "V", "V", "V", "V", "V", "V"], "positions_angstrom": [[-8.639, 1.662, 5.5], [-10.079, 4.156, 5.5], [-5.759, 1.662, 5.5], [-7.199, 4.156, 5.5], [-2.879, 1.662, 5.5], [-4.319, 4.156, 5.5], [-11.519, 1.662, 5.5], [-1.439, 4.156, 5.5], [-7.2, 0.832, 7.651], [-8.64, 3.326, 7.651], [-4.32, 0.832, 7.651], [-5.76, 3.326, 7.651], [-1.44, 0.832, 7.651], [-2.88, 3.326, 7.651], [-10.08, 0.832, 7.651], [-0.0, 3.326, 7.651], [-8.64, 4.988, 8.779], [-10.08, 2.494, 8.779], [-5.76, 4.988, 8.779], [-7.2, 2.494, 8.779], [-2.88, 4.988, 8.779], [-4.32, 2.494, 8.779], [-0.0, 4.988, 8.779], [-1.44, 2.494, 8.779], [-8.64, 1.663, 9.905], [-10.08, 4.157, 9.905], [-5.76, 1.663, 9.905], [-7.2, 4.157, 9.905], [-2.88, 1.663, 9.905], [-4.32, 4.157, 9.905], [-0.0, 1.663, 9.905], [-1.44, 4.157, 9.905], [-7.195, 0.836, 12.074], [-8.635, 3.334, 12.069], [-4.324, 0.823, 12.082], [-5.759, 3.324, 12.079], [-1.446, 0.824, 12.072], [-2.887, 3.314, 12.079], [-10.078, 0.838, 12.065], [-0.003, 3.325, 12.066], [-8.635, 1.686, 14.245], [-10.08, 4.168, 14.232], [-5.753, 1.664, 14.278], [-7.19, 4.178, 14.266], [-2.886, 1.632, 14.262], [-4.322, 4.134, 14.275], [-0.004, 1.656, 14.232], [-1.447, 4.133, 14.244], [-8.641, 5.019, 15.353], [-10.078, 2.503, 15.343], [-5.758, 5.01, 15.401], [-7.202, 2.533, 15.375], [-2.869, 4.944, 15.398], [-4.314, 2.476, 15.412], [0.006, 4.971, 15.35], [-1.429, 2.454, 15.372], [-7.228, 0.898, 16.517], [-8.667, 3.374, 16.503], [-4.279, 0.803, 16.539], [-5.76, 3.359, 16.532], [-1.397, 0.775, 16.518], [-2.832, 3.262, 16.534], [-10.086, 0.844, 16.493], [0.022, 3.299, 16.5], [-9.437, 7.202, 18.689], [-8.162, 4.937, 18.728], [-6.913, 7.748, 18.776], [-12.009, 6.869, 18.696], [-10.721, 4.541, 18.681], [-14.577, 6.379, 18.758], [-13.299, 9.152, 18.729], [-17.159, 5.656, 18.753], [-15.876, 8.526, 18.748], [-8.816, 8.684, 20.82], [-7.531, 6.46, 20.838], [-6.242, 4.264, 20.852], [-11.364, 8.179, 20.81], [-10.091, 5.934, 20.811], [-13.92, 7.663, 20.83], [-12.638, 5.433, 20.816], [-16.484, 7.068, 20.854], [-15.206, 4.88, 20.844], [-9.445, 7.342, 22.98], [-8.165, 5.124, 22.98], [-6.885, 7.896, 22.98], [-12.005, 6.787, 22.98], [-10.725, 4.57, 22.98], [-14.565, 6.233, 22.98], [-13.285, 9.004, 22.98], [-17.125, 5.679, 22.98], [-15.845, 8.45, 22.98], [-8.805, 8.727, 25.084], [-7.525, 6.51, 25.084], [-6.245, 4.293, 25.084], [-11.365, 8.173, 25.084], [-10.085, 5.956, 25.084], [-13.925, 7.619, 25.084], [-12.645, 5.402, 25.084], [-16.485, 7.064, 25.084], [-15.205, 4.847, 25.084]]}, "structure_relaxed_by_DFT": {"cell_angstrom": [[-0.0, 4.988, 0.0], [-11.52, 0.0, 0.0], [0.0, 0.0, 30.584]], "elements": ["Al", "Al", "Al", "Al", "Al", "Al", "Al", "Al", "V", "V", "V", "V", "V", "V", "V", "V", "C", "C", "C", "C", "C", "C", "C", "C", "V", "V", "V", "V", "V", "V", "V", "V", "Al", "Al", "Al", "Al", "Al", "Al", "Al", "Al", "V", "V", "V", "V", "V", "V", "V", "V", "C", "C", "C", "C", "C", "C", "C", "C", "V", "V", "V", "V", "V", "V", "V", "V", "V", "V", "V", "V", "V", "V", "V", "V", "V", "V", "V", "V", "V", "V", "V", "V", "V", "V", "V", "V", "V", "V", "V", "V", "V", "V", "V", "V", "V", "V", "V", "V", "V", "V", "V", "V"], "positions_angstrom": [[-8.639, 1.662, 5.5], [-10.079, 4.156, 5.5], [-5.759, 1.662, 5.5], [-7.199, 4.156, 5.5], [-2.879, 1.662, 5.5], [-4.319, 4.156, 5.5], [-11.519, 1.662, 5.5], [-1.439, 4.156, 5.5], [-7.2, 0.832, 7.651], [-8.64, 3.326, 7.651], [-4.32, 0.832, 7.651], [-5.76, 3.326, 7.651], [-1.44, 0.832, 7.651], [-2.88, 3.326, 7.651], [-10.08, 0.832, 7.651], [-0.0, 3.326, 7.651], [-8.64, 4.988, 8.779], [-10.08, 2.494, 8.779], [-5.76, 4.988, 8.779], [-7.2, 2.494, 8.779], [-2.88, 4.988, 8.779], [-4.32, 2.494, 8.779], [-0.0, 4.988, 8.779], [-1.44, 2.494, 8.779], [-8.64, 1.663, 9.905], [-10.08, 4.157, 9.905], [-5.76, 1.663, 9.905], [-7.2, 4.157, 9.905], [-2.88, 1.663, 9.905], [-4.32, 4.157, 9.905], [0.0, 1.663, 9.905], [-1.44, 4.157, 9.905], [-7.195, 0.836, 12.064], [-8.634, 3.332, 12.058], [-4.321, 0.826, 12.069], [-5.758, 3.326, 12.068], [-1.444, 0.826, 12.06], [-2.885, 3.318, 12.066], [-10.076, 0.836, 12.054], [0.0, 3.325, 12.055], [-8.638, 1.681, 14.221], [-10.078, 4.167, 14.205], [-5.76, 1.665, 14.244], [-7.199, 4.173, 14.238], [-2.881, 1.641, 14.226], [-4.322, 4.142, 14.242], [0.002, 1.659, 14.2], [-1.439, 4.141, 14.209], [-8.646, 5.015, 15.332], [-10.082, 2.502, 15.32], [-5.758, 5.012, 15.368], [-7.204, 2.53, 15.353], [-2.866, 4.954, 15.357], [-4.311, 2.485, 15.367], [0.004, 4.975, 15.322], [-1.429, 2.462, 15.338], [-7.228, 0.89, 16.486], [-8.676, 3.37, 16.478], [-4.275, 0.812, 16.504], [-5.751, 3.356, 16.501], [-1.403, 0.784, 16.487], [-2.832, 3.271, 16.5], [-10.096, 0.846, 16.472], [0.013, 3.306, 16.475], [-9.45, 7.203, 18.656], [-8.178, 4.938, 18.694], [-6.928, 7.764, 18.727], [-11.997, 6.873, 18.662], [-10.721, 4.541, 18.646], [-14.554, 6.381, 18.701], [-13.278, 9.16, 18.689], [-17.164, 5.673, 18.684], [-15.863, 8.533, 18.678], [-8.8, 8.668, 20.728], [-7.508, 6.43, 20.758], [-6.227, 4.237, 20.78], [-11.373, 8.181, 20.718], [-10.089, 5.928, 20.715], [-13.939, 7.688, 20.75], [-12.656, 5.447, 20.73], [-16.48, 7.066, 20.778], [-15.216, 4.901, 20.767], [-9.443, 7.337, 22.83], [-8.163, 5.12, 22.83], [-6.883, 7.891, 22.83], [-12.003, 6.783, 22.83], [-10.723, 4.566, 22.83], [-14.563, 6.228, 22.83], [-13.283, 9.0, 22.83], [-17.123, 5.674, 22.83], [-15.843, 8.446, 22.83], [-8.803, 8.723, 24.934], [-7.523, 6.506, 24.934], [-6.243, 4.289, 24.934], [-11.363, 8.168, 24.934], [-10.083, 5.951, 24.934], [-13.923, 7.614, 24.934], [-12.643, 5.397, 24.934], [-16.483, 7.06, 24.934], [-15.203, 4.843, 24.934]]}, "notes_on_the_results": {"warnings": ["The ceramic itself would cleave for less than the work of adhesion, at 5.44 J/m²."]}, "run_times": ["search of a film's placings with PET-MAD (100 atoms): 37 s on 16 vCPUs (Intel Xeon).", "r²SCAN+rVV10 relaxation of a slab, 5 runs (36 to 100 atoms): 36 to 216 s each on 16 vCPUs (AMD EPYC, Intel Xeon)."]}